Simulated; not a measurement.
{"formula": "KTl2ReF8", "space_group": "P2/m", "property": "band gap", "method": {"name": "HSE06, without phonons or spin–orbit coupling", "program": "dft", "known_error": "In our one test on a magnet of a 4d or 5d metal HSE06's gap was about 2 eV wider than the measured one, and in 44 magnetic insulators of 3d metals it missed by 0.7 eV on average."}, "notes": ["Whether the gap is direct is judged in the zone of the magnetic cell, which is twice as large as the crystal's primitive cell and folds its bands.", "Spin–orbit coupling, which is left out, may change this gap.", "The remaining notes are on the crystal's structure and ground state.", "The magnetic orders were compared without spin–orbit coupling, which is strong on Re, and can change which is lowest.", "r²SCAN can choose the wrong magnetic order, or give one to a crystal that really has none."], "caution": "The crystal's structure or ground state is in some doubt; see the notes after the results.", "values": {"band_gap_eV": 1.64, "gap_type": "direct", "least_direct_gap_eV": 1.64, "band_gap_with_spin_orbit_eV": null}, "structure": {"cell": {"a": 4.743, "b": 7.895, "c": 6.611, "beta": 94.59}, "sites": [["K", "1a", 0, 0, 0], ["Tl", "2l", 0.5, 0.2405, 0.5], ["Re", "1b", 0, 0.5, 0], ["F", "2m", 0.4209, 0, 0.2753], ["F", "2n", 0.3445, 0.5, 0.1579], ["F", "4o", 0.1175, 0.3198, 0.8332]], "relaxed_in": "r²SCAN", "starting_structure": "a calculated one from the Alexandria database"}, "ground_state": {"method": "r²SCAN", "program": "dft", "energy_above_hull_meV_per_atom": 80, "band_gap_eV": 0.51, "band_gap_with_spin_orbit_eV": 0.55, "magnetic_order": "antiferromagnetic", "kind_of_order_is_decided_in_this_method": false}, "notes_on_the_results": {"notes": ["HSE06 with spin–orbit coupling isn't set up here for magnets. The change that the coupling makes in r²SCAN would leave a gap of 1.68 eV, but what it does to this partly filled shell there needn't hold in HSE06.", "The remaining notes are on the crystal's structure and ground state.", "The magnetic order is undecided, since the lowest states are too close to rank with confidence.", "The gap depends on the order: in r²SCAN and on the same k-points, another state, with a net moment of 2.0 μB per formula unit, has a gap that is 0.15 eV narrower."]}, "run_times": {"this_property": ["HSE06 single point with band energies (24 atoms, 24 k-points, bands at 2 k-points, spin-polarised): 51 s on 32 vCPUs (Intel Xeon)."]}}